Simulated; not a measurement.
{"formula": "HoInSnCl6", "space_group": "P312", "property": "band gap", "method": {"name": "HSE06, without phonons or spin–orbit coupling, but for the values that name the coupling", "program": "our DFT code"}, "notes": ["HSE06's band edges were sought on its k-mesh, at points where the ground state's bands lie at or near their edges, and where its own levels pointed to a narrower gap. So a place that symmetry doesn't fix is usually taken from those bands, and is only rough.", "Real 4f levels can lie within the gap, and absorb light below it.", "Coordinates of k are in the reciprocal axes of the conventional cell.", "The remaining notes are on the crystal's structure and ground state.", "Ho is calculated as trivalent, with its 4f electrons held in the core, so their moment and levels are left out. Its PAW file is pslibrary's, regenerated with an added f projector that was set by agreement with VASP.", "The ground state's values with spin–orbit coupling are our DFT code's without it, plus the changes that VASP finds in r²SCAN, since our DFT code can't add it with our PAW files that hold 4f electrons in the core."], "caution": "The crystal's structure or ground state is in some doubt; see the notes after the results.", "values": {"band_gap_eV": 4.04, "gap_type": "indirect", "valence_top_at": "Γ", "conduction_bottom_at": "near k = (0.33, 0.33, 0.05)", "least_direct_gap_eV": 4.08, "least_direct_gap_at": "Γ", "band_gap_with_spin_orbit_eV": 3.88, "least_direct_gap_with_spin_orbit_eV": 4.02}, "structure": {"cell": {"a": 7.175, "c": 6.362}, "sites": [["Ho", "1a", 0, 0, 0], ["In", "1d", "1/3", "2/3", 0.5], ["Sn", "1e", "2/3", "1/3", 0], ["Cl", "6l", 0.3118, 0.0253, 0.2367]], "relaxed_in": "r²SCAN+rVV10", "starting_structure": "a calculated one from the Alexandria database"}, "ground_state": {"method": "r²SCAN+rVV10", "program": "our DFT code", "energy_above_hull_meV_per_atom": 59, "band_gap_eV": 3.53, "band_gap_with_spin_orbit_eV": 3.37, "magnetic_order_without_4f_moments": "none"}, "notes_on_the_results": {"notes": ["The gap with spin–orbit coupling is HSE06's, less the 0.16 eV that the coupling takes from the gap in VASP's r²SCAN on this structure. That is only an estimate, and may be too wide, since VASP's band edges weren't searched for. The least direct gap with it is estimated in the same way. The coupling can't be added in our DFT code, since our PAW files with 4f electrons in the core are only scalar-relativistic.", "The remaining notes are on the crystal's structure and ground state.", "The ground state's band edges weren't searched for again with spin–orbit coupling, so its gap with that may be too wide."], "on_the_method": {"known_error": "In our tests on ten ionic halides to which it gave 4 to 6 eV, HSE06 was 1.1 to 2.6 eV narrower than the measured band gap."}}, "run_times": {"this_property": ["Our DFT code, HSE06 single point with band energies (9 atoms, 3×3×3 k-mesh, bands at 5 k-points): 48 s on 16 vCPUs (Intel Xeon)."]}}